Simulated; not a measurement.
{"formula": "KTlBr4", "space_group": "Pnna", "property": "infrared spectrum", "method": {"name": "r²SCAN+rVV10, from the harmonic vibrations at Γ and the Born charges, with the response to a field in r²SCAN", "program": "dft", "known_error": "In our tests of r²SCAN on 200 measured infrared and Raman lines of 41 crystals, half of the frequencies were within 1.6% and nine in ten within 7%, soft ones worst, but no intensity was compared with a measurement."}, "notes": ["By symmetry, the optical modes are 8Ag + 9B1g + 10B2g + 9B3g, seen in Raman spectra alone; 8B1u + 9B2u + 8B3u, seen in infrared spectra alone; and 8Au, seen in neither.", "Only a few kinds of bond are examined in naming a mode's motion, so it may also stretch others.", "The lines are at their harmonic, transverse frequencies. Stability away from Γ wasn't calculated. Intensities are areas, averaged over directions and for a mole of the formula as it's written. A relative one has the largest as 100, and is null where symmetry forbids the line. Brackets give the direction of the field that is absorbed. Only the main shares of the kinetic energy are given.", "The values leave out spin–orbit coupling.", "The remaining notes are on the crystal's structure and ground state.", "The gap of a halide in r²SCAN+rVV10 is typically 25 to 35% too narrow, by our tests.", "With spin–orbit coupling a gap in r²SCAN+rVV10 is usually too narrow, so it needn't be nearer the real one than the gap without."], "caution": "Some of these results are doubtful; see the notes after them.", "values": {"infrared_active_lines": 25, "strongest_line_cm-1": 187, "its_intensity_km_per_mol": 72.5, "total_intensity_km_per_mol": 417, "highest_polar_longitudinal_frequency_cm-1": 210, "lines": [{"frequency_cm-1": 19, "symmetry": "B3g", "relative_intensity": null, "raman_active": true, "kinetic_energy": "Br 54%, Tl 45%", "motion": "shifts TlBr₄ groups"}, {"frequency_cm-1": 23, "symmetry": "B2g", "relative_intensity": null, "raman_active": true, "kinetic_energy": "Br 58%, Tl 39%", "motion": "shifts TlBr₄ groups"}, {"frequency_cm-1": 24, "symmetry": "B3g", "relative_intensity": null, "raman_active": true, "kinetic_energy": "Br 59%, Tl 35%", "motion": "shifts TlBr₄ groups"}, {"frequency_cm-1": 28, "symmetry": "Ag", "relative_intensity": null, "raman_active": true, "kinetic_energy": "Br 71%, Tl 28%"}, {"frequency_cm-1": 28, "symmetry": "B2g", "relative_intensity": null, "raman_active": true, "kinetic_energy": "Br 74%, K 20%", "motion": "turns TlBr₄ groups"}, {"frequency_cm-1": 28, "symmetry": "B2u (∥ b)", "relative_intensity": 2, "raman_active": false, "kinetic_energy": "Br 72%, Tl 26%", "motion": "shifts TlBr₄ groups"}, {"frequency_cm-1": 29, "symmetry": "B3u (∥ a)", "relative_intensity": 5, "raman_active": false, "kinetic_energy": "Br 80%, Tl 19%", "motion": "turns TlBr₄ groups"}, {"frequency_cm-1": 29, "symmetry": "Au", "relative_intensity": null, "raman_active": false, "kinetic_energy": "Tl 54%, Br 46%", "motion": "shifts TlBr₄ groups"}, {"frequency_cm-1": 32, "symmetry": "B1g", "relative_intensity": null, "raman_active": true, "kinetic_energy": "Br 67%, Tl 30%"}, {"frequency_cm-1": 33, "symmetry": "B2g", "relative_intensity": null, "raman_active": true, "kinetic_energy": "Br 51%, Tl 45%", "motion": "shifts TlBr₄ groups"}, {"frequency_cm-1": 35, "symmetry": "B2u (∥ b)", "relative_intensity": 13, "raman_active": false, "kinetic_energy": "Br 61%, Tl 37%", "motion": "bends TlBr₄ groups"}, {"frequency_cm-1": 36, "symmetry": "Ag", "relative_intensity": null, "raman_active": true, "kinetic_energy": "Br 63%, Tl 36%"}, {"frequency_cm-1": 41, "symmetry": "B1u (∥ c)", "relative_intensity": 8, "raman_active": false, "kinetic_energy": "Br 73%, Tl 22%", "motion": "bends TlBr₄ groups"}, {"frequency_cm-1": 41, "symmetry": "B2u (∥ b)", "relative_intensity": 0, "raman_active": false, "kinetic_energy": "Br 91%", "motion": "turns TlBr₄ groups"}, {"frequency_cm-1": 42, "symmetry": "B3u (∥ a)", "relative_intensity": 4, "raman_active": false, "kinetic_energy": "Br 88%", "motion": "turns TlBr₄ groups"}, {"frequency_cm-1": 42, "symmetry": "B1g", "relative_intensity": null, "raman_active": true, "kinetic_energy": "Br 62%, Tl 36%"}, {"frequency_cm-1": 44, "symmetry": "B3g", "relative_intensity": null, "raman_active": true, "kinetic_energy": "Br 75%, Tl 24%", "motion": "turns TlBr₄ groups"}, {"frequency_cm-1": 45, "symmetry": "Au", "relative_intensity": null, "raman_active": false, "kinetic_energy": "Br 97%"}, {"frequency_cm-1": 46, "symmetry": "B3u (∥ a)", "relative_intensity": 3, "raman_active": false, "kinetic_energy": "Br 52%, Tl 46%"}, {"frequency_cm-1": 47, "symmetry": "B2g", "relative_intensity": null, "raman_active": true, "kinetic_energy": "Br 77%, Tl 17%", "motion": "turns TlBr₄ groups"}, {"frequency_cm-1": 49, "symmetry": "B1u (∥ c)", "relative_intensity": 0, "raman_active": false, "kinetic_energy": "Br 83%", "motion": "turns TlBr₄ groups"}, {"frequency_cm-1": 51, "symmetry": "B2u (∥ b)", "relative_intensity": 1, "raman_active": false, "kinetic_energy": "Br 67%, Tl 19%"}, {"frequency_cm-1": 52, "symmetry": "B2g", "relative_intensity": null, "raman_active": true, "kinetic_energy": "Br 66%, Tl 20%"}, {"frequency_cm-1": 53, "symmetry": "B1g", "relative_intensity": null, "raman_active": true, "kinetic_energy": "Br 89%", "motion": "bends TlBr₄ groups"}, {"frequency_cm-1": 59, "symmetry": "B3g", "relative_intensity": null, "raman_active": true, "kinetic_energy": "Br 81%, Tl 19%", "motion": "turns TlBr₄ groups"}, {"frequency_cm-1": 59, "symmetry": "B1u (∥ c)", "relative_intensity": 9, "raman_active": false, "kinetic_energy": "Br 69%, K 30%", "motion": "bends TlBr₄ groups"}, {"frequency_cm-1": 59, "symmetry": "Au", "relative_intensity": null, "raman_active": false, "kinetic_energy": "Br 81%", "motion": "bends TlBr₄ groups"}, {"frequency_cm-1": 60, "symmetry": "Ag", "relative_intensity": null, "raman_active": true, "kinetic_energy": "Br 74%, K 24%", "motion": "bends TlBr₄ groups"}, {"frequency_cm-1": 64, "symmetry": "B3u (∥ a)", "relative_intensity": 3, "raman_active": false, "kinetic_energy": "Br 82%", "motion": "bends TlBr₄ groups"}, {"frequency_cm-1": 64, "symmetry": "Ag", "relative_intensity": null, "raman_active": true, "kinetic_energy": "Br 97%", "motion": "bends TlBr₄ groups"}, {"frequency_cm-1": 64, "symmetry": "Au", "relative_intensity": null, "raman_active": false, "kinetic_energy": "Br 93%", "motion": "bends TlBr₄ groups"}, {"frequency_cm-1": 66, "symmetry": "B1u (∥ c)", "relative_intensity": 0, "raman_active": false, "kinetic_energy": "Br 92%", "motion": "bends TlBr₄ groups"}, {"frequency_cm-1": 66, "symmetry": "B1g", "relative_intensity": null, "raman_active": true, "kinetic_energy": "Br 96%", "motion": "bends TlBr₄ groups"}, {"frequency_cm-1": 67, "symmetry": "B2g", "relative_intensity": null, "raman_active": true, "kinetic_energy": "Br 66%, K 18%, Tl 16%", "motion": "bends TlBr₄ groups"}, {"frequency_cm-1": 72, "symmetry": "B3g", "relative_intensity": null, "raman_active": true, "kinetic_energy": "Br 91%", "motion": "bends TlBr₄ groups"}, {"frequency_cm-1": 72, "symmetry": "Ag", "relative_intensity": null, "raman_active": true, "kinetic_energy": "Br 96%", "motion": "bends TlBr₄ groups"}, {"frequency_cm-1": 74, "symmetry": "B2u (∥ b)", "relative_intensity": 3, "raman_active": false, "kinetic_energy": "Br 82%", "motion": "bends TlBr₄ groups"}, {"frequency_cm-1": 75, "symmetry": "B1g", "relative_intensity": null, "raman_active": true, "kinetic_energy": "Br 95%", "motion": "bends TlBr₄ groups"}, {"frequency_cm-1": 82, "symmetry": "B3u (∥ a)", "relative_intensity": 3, "raman_active": false, "kinetic_energy": "Br 87%", "motion": "bends TlBr₄ groups"}, {"frequency_cm-1": 85, "symmetry": "Au", "relative_intensity": null, "raman_active": false, "kinetic_energy": "Br 93%", "motion": "bends TlBr₄ groups"}, {"frequency_cm-1": 90, "symmetry": "B3g", "relative_intensity": null, "raman_active": true, "kinetic_energy": "Br 90%", "motion": "bends TlBr₄ groups"}, {"frequency_cm-1": 97, "symmetry": "B2u (∥ b)", "relative_intensity": 33, "raman_active": false, "kinetic_energy": "K 91%"}, {"frequency_cm-1": 104, "symmetry": "B1g", "relative_intensity": null, "raman_active": true, "kinetic_energy": "K 92%"}, {"frequency_cm-1": 107, "symmetry": "B2g", "relative_intensity": null, "raman_active": true, "kinetic_energy": "K 64%, Br 34%"}, {"frequency_cm-1": 110, "symmetry": "B1u (∥ c)", "relative_intensity": 36, "raman_active": false, "kinetic_energy": "K 65%, Br 35%"}, {"frequency_cm-1": 112, "symmetry": "B2u (∥ b)", "relative_intensity": 33, "raman_active": false, "kinetic_energy": "K 75%, Br 22%"}, {"frequency_cm-1": 114, "symmetry": "B2g", "relative_intensity": null, "raman_active": true, "kinetic_energy": "K 69%, Br 31%"}, {"frequency_cm-1": 117, "symmetry": "Au", "relative_intensity": null, "raman_active": false, "kinetic_energy": "K 83%, Br 16%"}, {"frequency_cm-1": 118, "symmetry": "B1g", "relative_intensity": null, "raman_active": true, "kinetic_energy": "K 84%, Br 16%"}, {"frequency_cm-1": 118, "symmetry": "B1u (∥ c)", "relative_intensity": 19, "raman_active": false, "kinetic_energy": "K 77%, Br 22%"}, {"frequency_cm-1": 119, "symmetry": "B3u (∥ a)", "relative_intensity": 94, "raman_active": false, "kinetic_energy": "K 84%, Br 15%"}, {"frequency_cm-1": 119, "symmetry": "B3g", "relative_intensity": null, "raman_active": true, "kinetic_energy": "K 88%"}, {"frequency_cm-1": 121, "symmetry": "Ag", "relative_intensity": null, "raman_active": true, "kinetic_energy": "K 72%, Br 27%"}, {"frequency_cm-1": 174, "symmetry": "Au", "relative_intensity": null, "raman_active": false, "kinetic_energy": "Br 100%", "motion": "stretches Tl–Br symmetrically"}, {"frequency_cm-1": 175, "symmetry": "B1g", "relative_intensity": null, "raman_active": true, "kinetic_energy": "Br 99%", "motion": "stretches Tl–Br symmetrically"}, {"frequency_cm-1": 176, "symmetry": "B2u (∥ b)", "relative_intensity": 60, "raman_active": false, "kinetic_energy": "Br 73%, Tl 26%", "motion": "stretches Tl–Br antisymmetrically"}, {"frequency_cm-1": 176, "symmetry": "B1u (∥ c)", "relative_intensity": 4, "raman_active": false, "kinetic_energy": "Br 98%", "motion": "stretches Tl–Br symmetrically"}, {"frequency_cm-1": 176, "symmetry": "Ag", "relative_intensity": null, "raman_active": true, "kinetic_energy": "Br 99%", "motion": "stretches Tl–Br symmetrically"}, {"frequency_cm-1": 178, "symmetry": "B3g", "relative_intensity": null, "raman_active": true, "kinetic_energy": "Br 75%, Tl 25%", "motion": "stretches Tl–Br antisymmetrically"}, {"frequency_cm-1": 184, "symmetry": "B3u (∥ a)", "relative_intensity": 93, "raman_active": false, "kinetic_energy": "Br 73%, Tl 27%", "motion": "stretches Tl–Br antisymmetrically"}, {"frequency_cm-1": 184, "symmetry": "B2g", "relative_intensity": null, "raman_active": true, "kinetic_energy": "Br 77%, Tl 23%", "motion": "stretches Tl–Br antisymmetrically"}, {"frequency_cm-1": 187, "symmetry": "B1u (∥ c)", "relative_intensity": 100, "raman_active": false, "kinetic_energy": "Br 71%, Tl 28%", "motion": "stretches Tl–Br antisymmetrically"}, {"frequency_cm-1": 187, "symmetry": "Ag", "relative_intensity": null, "raman_active": true, "kinetic_energy": "Br 72%, Tl 28%", "motion": "stretches Tl–Br antisymmetrically"}, {"frequency_cm-1": 193, "symmetry": "Au", "relative_intensity": null, "raman_active": false, "kinetic_energy": "Br 74%, Tl 26%", "motion": "stretches Tl–Br antisymmetrically"}, {"frequency_cm-1": 199, "symmetry": "B2g", "relative_intensity": null, "raman_active": true, "kinetic_energy": "Br 67%, Tl 33%", "motion": "stretches Tl–Br antisymmetrically"}, {"frequency_cm-1": 201, "symmetry": "B1g", "relative_intensity": null, "raman_active": true, "kinetic_energy": "Br 70%, Tl 29%", "motion": "stretches Tl–Br antisymmetrically"}, {"frequency_cm-1": 203, "symmetry": "B3u (∥ a)", "relative_intensity": 22, "raman_active": false, "kinetic_energy": "Br 66%, Tl 33%", "motion": "stretches Tl–Br antisymmetrically"}, {"frequency_cm-1": 204, "symmetry": "B2u (∥ b)", "relative_intensity": 27, "raman_active": false, "kinetic_energy": "Br 68%, Tl 32%", "motion": "stretches Tl–Br antisymmetrically"}, {"frequency_cm-1": 206, "symmetry": "B3g", "relative_intensity": null, "raman_active": true, "kinetic_energy": "Br 65%, Tl 35%", "motion": "stretches Tl–Br antisymmetrically"}]}, "structure": {"cell": {"a": 7.927, "b": 10.193, "c": 10.382}, "sites": [["K", "4d", 0.1779, 0.25, 0.25], ["Tl", "4c", 0.25, 0, 0.676], ["Br", "8e", 0.0088, 0.5462, 0.3232], ["Br", "8e", 0.1421, 0.6968, 0.959]], "relaxed_in": "r²SCAN+rVV10", "starting_structure": "a calculated one from the Materials Project"}, "ground_state": {"method": "r²SCAN+rVV10", "program": "dft", "energy_above_hull_meV_per_atom": 0, "magnetic_order": "none"}, "notes_on_the_results": {"notes": ["The second strongest line, at 119 cm⁻¹, is 94% as strong as the strongest, so a small error could make them change places.", "The Born charges, as means over directions and each element's atoms, are 1.25 for K, 2.78 for Tl and −1.01 for Br. A line's dipole needn't follow from the mean Born charges, since their principal values run from −1.91 to −0.59 for Br.", "The lowest vibration at Γ, at 19 cm⁻¹, is too near zero to tell whether the crystal would distort."]}, "run_times": {"this_property": ["r²SCAN+rVV10 finite-difference Γ-point phonons with their ground state (24 atoms, 24 k-points): 2.3 min on 16 vCPUs (AMD EPYC).", "r²SCAN DFPT permittivity and Born charges with their ground state (24 atoms, 24 k-points, further k-points of its own for the field's response): 34 s on 16 vCPUs (AMD EPYC).", "Together these used 46 vCPU-minutes."]}}